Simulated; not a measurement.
{"formula": "Cr12BP3", "space_group": "P1", "property": "electric field gradients and quadrupole couplings", "method": {"name": "r²SCAN", "program": "dft", "known_error": "In our tests on 74 crystals, none a known magnet or with a U, 83 quadrupole couplings lay typically 10% from the measured ones, but small ones can be far off, and in four salts with nearly degenerate d orbitals Fe's Mössbauer splittings were mostly 1.6 to 3 times too large."}, "notes": ["The gradients are for atoms at rest. Vzz is the tensor's principal value of largest size. A coupling is the size of eQVzz/h, for the isotope's tabulated quadrupole moment Q (Stone, IAEA, INDC(NDS)-0833, 2021). A site's number counts its element's sites in the structure's order.", "The gradients are those of the magnetic state, whose order, uneven filling of the orbitals or slight distortion can give a site a gradient or an asymmetry that the structure's symmetry forbids. Where it makes a site's atoms differ, the largest is given. An NQR line leaves out the hyperfine field of that order, which would split it.", "The remaining notes are on the crystal's structure and ground state.", "r²SCAN puts the magnetic metals Cr, Fe and Co too low in energy beside many of their compounds, so one that has been made can seem unstable, most of all where that element is among its competing phases.", "r²SCAN can give a metal moments that are too large, or that the real one lacks, and can choose the wrong order.", "r²SCAN's large moments on Cr made several metals' volumes over 5% too large in our tests."], "caution": "Some of these results are doubtful; see the notes after them.", "values": {"sites": {"Cr1": {"Vzz_1e21_V_per_m2": 1.65, "asymmetry": 0.47, "isotope": "53Cr", "quadrupole_coupling_size_MHz": 6.0, "highest_NQR_line_MHz": 3.11}, "Cr2": {"Vzz_1e21_V_per_m2": -1.45, "asymmetry": 0.9, "isotope": "53Cr", "quadrupole_coupling_size_MHz": 5.25, "highest_NQR_line_MHz": 2.96}, "Cr3": {"Vzz_1e21_V_per_m2": -2.11, "asymmetry": 0.29, "isotope": "53Cr", "quadrupole_coupling_size_MHz": 7.64, "highest_NQR_line_MHz": 3.87}, "Cr4": {"Vzz_1e21_V_per_m2": 4.14, "asymmetry": 0.13, "isotope": "53Cr", "quadrupole_coupling_size_MHz": 15.0, "highest_NQR_line_MHz": 7.54}, "Cr5": {"Vzz_1e21_V_per_m2": -2.43, "asymmetry": 0.08, "isotope": "53Cr", "quadrupole_coupling_size_MHz": 8.8, "highest_NQR_line_MHz": 4.4}, "Cr6": {"Vzz_1e21_V_per_m2": -2.0, "asymmetry": 0.74, "isotope": "53Cr", "quadrupole_coupling_size_MHz": 7.24, "highest_NQR_line_MHz": 3.94}, "Cr7": {"Vzz_1e21_V_per_m2": -2.12, "asymmetry": 0.31, "isotope": "53Cr", "quadrupole_coupling_size_MHz": 7.68, "highest_NQR_line_MHz": 3.9}, "Cr8": {"Vzz_1e21_V_per_m2": 2.99, "asymmetry": 0.15, "isotope": "53Cr", "quadrupole_coupling_size_MHz": 10.8, "highest_NQR_line_MHz": 5.44}, "Cr9": {"Vzz_1e21_V_per_m2": -1.37, "asymmetry": 0.66, "isotope": "53Cr", "quadrupole_coupling_size_MHz": 4.98, "highest_NQR_line_MHz": 2.66}, "Cr10": {"Vzz_1e21_V_per_m2": -2.65, "asymmetry": 0.71, "isotope": "53Cr", "quadrupole_coupling_size_MHz": 9.63, "highest_NQR_line_MHz": 5.21}, "Cr11": {"Vzz_1e21_V_per_m2": 2.29, "asymmetry": 0.96, "isotope": "53Cr", "quadrupole_coupling_size_MHz": 8.32, "highest_NQR_line_MHz": 4.75}, "Cr12": {"Vzz_1e21_V_per_m2": 1.83, "asymmetry": 0.65, "isotope": "53Cr", "quadrupole_coupling_size_MHz": 6.65, "highest_NQR_line_MHz": 3.55}, "B": {"Vzz_1e21_V_per_m2": -0.43, "asymmetry": 0.28, "Vzz_axis": "at 25° to its shortest bond (to Cr)", "isotope": "11B", "quadrupole_coupling_size_MHz": 0.419, "highest_NQR_line_MHz": 0.212}, "P1": {"Vzz_1e21_V_per_m2": -1.67, "asymmetry": 0.93}, "P2": {"Vzz_1e21_V_per_m2": 2.01, "asymmetry": 0.89}, "P3": {"Vzz_1e21_V_per_m2": -1.6, "asymmetry": 0.91}}}, "structure": {"cell": {"a": 4.518, "b": 6.967, "c": 6.976, "alpha": 84.51, "beta": 71.2, "gamma": 71.64}, "sites": [["Cr", "1a", 0, 0, 0], ["Cr", "1a", 0.0138, 0.2185, 0.289], ["Cr", "1a", 0.0811, 0.1945, 0.6737], ["Cr", "1a", 0.1334, 0.5658, 0.7357], ["Cr", "1a", 0.1782, 0.7931, 0.3914], ["Cr", "1a", 0.3853, 0.4241, 0.318], ["Cr", "1a", 0.4065, 0.2714, 0.9553], ["Cr", "1a", 0.4601, 0.6559, 0.9537], ["Cr", "1a", 0.5678, -0.0104, 0.4071], ["Cr", "1a", 0.6814, 0.9281, 0.733], ["Cr", "1a", 0.7147, 0.5939, 0.5377], ["Cr", "1a", 0.8862, 0.6322, 0.1628], ["B", "1a", 0.2508, 0.8509, 0.6838], ["P", "1a", 0.4858, 0.9437, 0.097], ["P", "1a", 0.5855, 0.2677, 0.5976], ["P", "1a", 0.84, 0.3604, -0.002]], "relaxed_in": "r²SCAN", "starting_structure": "a calculated one from the Materials Project"}, "ground_state": {"method": "r²SCAN", "program": "dft", "energy_above_hull_meV_per_atom": 94, "magnetic_order": "ferrimagnetic", "kind_of_order_is_decided_in_this_method": false}, "notes_on_the_results": {"notes": ["By Löwdin's projections, B's p orbital along the axis of Vzz holds 0.99 electrons, and the two across it 0.95 each on average. These counts move charge from anions to cations, so they compare only between sites with like neighbours, and to about 0.03 electron. In our tests an imbalance of under 0.2 electron followed the gradient poorly.", "At Cr1, Cr2, Cr3, Cr4, Cr5, Cr6, Cr7, Cr8, Cr9, Cr10, Cr11, Cr12, P1, P2 and P3, a coarser mesh of k-points may change the gradient by up to a quarter, or by 0.04 × 10²¹ V/m² where it is small.", "Where the asymmetry is near 1, Vzz's sign and axis say little.", "The remaining notes are on the crystal's structure and ground state.", "Against the structure on which the magnetic orders were first compared, the lowest one's relaxation strains the crystal by up to 1.4% and shifts atoms by up to 0.15 Å."]}, "run_times": {"this_property": ["r²SCAN single point with electric field gradients, 2 runs (16 atoms, spin-polarised): 4.9 min (486 k-points) and 12 min (1,134 k-points) on 16 vCPUs (AMD EPYC).", "r²SCAN single point (16 atoms, 486 k-points, spin-polarised): 6.4 min on 16 vCPUs (AMD EPYC).", "Together these used 6.2 vCPU-hours."]}}